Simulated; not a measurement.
{"formula": "CsGaSiO4", "space_group": "P6_3", "property": "band gap under pressure", "method": {"name": "r²SCAN, from cells of slightly less and more volume with the shape and atoms relaxed, at 0 K", "program": "dft", "known_error": "In our tests of r²SCAN on nine mostly stiff crystals without moments, the gap's dE/d ln V was on average 1.0 eV from the measured one and its dE/dP 7 meV per GPa, though a soft crystal's error per GPa can be many times that."}, "notes": ["The remaining notes are on the crystal's structure and ground state.", "The gap in r²SCAN is typically 20 to 30% too narrow, by our tests."], "caution": "The crystal's structure or ground state is in some doubt; see the notes after the results.", "values": {"gap_slope_with_pressure_meV_per_GPa": 70.7, "gap_slope_with_log_volume_eV": -4.91, "least_direct_gap_slope_with_log_volume_eV": -5.12, "hydrostatic_bulk_modulus_GPa": 69.4}, "structure": {"cell": {"a": 5.446, "c": 9.009}, "sites": [["Cs", "2a", 0, 0, 0], ["Ga", "2b", "1/3", "2/3", 0.1908], ["Si", "2b", "1/3", "2/3", 0.8078], ["O", "2b", "1/3", "2/3", 0.9878], ["O", "6c", 0.0224, 0.5977, 0.7497]], "relaxed_in": "r²SCAN", "starting_structure": "a calculated one, made by putting other elements into a structure from the Materials Project or the Crystallography Open Database and relaxing it with the learned potential PET-OMat"}, "ground_state": {"method": "r²SCAN", "program": "dft", "energy_above_hull_meV_per_atom": 27, "band_gap_eV": 4.87, "magnetic_order": "none"}, "notes_on_the_results": {"notes": ["With 2% less and more volume (steps of 0.02 in ln V), and the shape and atoms relaxed, the pressure changes by +1.44 and −1.34 GPa, which is a bulk modulus of 69.4 GPa. Each 1% of volume changes a by 0.41% and c by 0.18%.", "The r²SCAN gap changes by +97 meV when squeezed and by −99 meV when stretched, so dE/d ln V is −4.91 eV and dE/dP is 70.7 meV per GPa.", "The least direct gap changes by +101 meV when squeezed and by −104 meV when stretched, so its dE/d ln V is −5.12 eV and its dE/dP is 73.8 meV per GPa.", "The remaining notes are on the crystal's structure and ground state.", "The crystal lies 27 meV per atom above another structure of this formula, one built by analogy with a form of CsAlSiO₄, in space group Pna2_1."]}, "run_times": {"this_property": ["r²SCAN relaxation in a fixed cell, 5 runs (14 atoms, 196 k-points): from 11 s (4 steps) to 21 s (5 steps) on 16 vCPUs, summing to 71 s.", "r²SCAN single point with band energies, 3 runs (14 atoms, 75 k-points, bands at 32 k-points): 20 to 35 s each on 4 vCPUs (Intel Xeon), summing to 76 s.", "Together these used 24 vCPU-minutes."]}}